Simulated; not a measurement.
{"formula": "TlMnZrS3", "space_group": "Cmcm", "property": "band gap", "method": {"name": "HSE06, without phonons or spin–orbit coupling", "program": "dft", "known_error": "In our tests HSE06 left no gap in two magnets that are measured to have one of about 1 eV or more."}, "notes": ["The calculation keeps the crystal's symmetry, so it could miss a gap that needs orbitals or charges to order, or atoms to pair.", "The remaining notes are on the crystal's structure and ground state.", "Without a U, r²SCAN can turn an insulating sulfide or selenide with moments into a metal, as r²SCAN did GaV₄S₈ in our tests, though most such metals had no gap in HSE06 either.", "r²SCAN can give a metal moments that are too large, or that the real one lacks, and can choose the wrong order."], "caution": "The crystal's structure or ground state is in some doubt; see the notes after the results.", "structure": {"cell": {"a": 3.79, "b": 14.214, "c": 10.001}, "sites": [["Tl", "4c", 0, 0.2617, 0.25], ["Mn", "4c", 0, 0.5474, 0.25], ["Zr", "4a", 0, 0, 0], ["S", "4c", 0, 0.9447, 0.25], ["S", "8f", 0, 0.3761, 0.5437]], "relaxed_in": "r²SCAN", "starting_structure": "a calculated one from the Alexandria database"}, "values": {"band_gap_eV": 0.0}, "ground_state": {"method": "r²SCAN", "program": "dft", "energy_above_hull_meV_per_atom": 47, "band_gap_eV": 0.0, "band_gap_with_spin_orbit_eV": 0.0, "magnetic_order": "antiferromagnetic", "kind_of_order_is_decided_in_this_method": false}, "notes_on_the_results": {"notes": ["The remaining notes are on the crystal's structure and ground state.", "The magnetic order is undecided, since the lowest states are too close to rank with confidence."]}, "run_times": {"this_property": ["HSE06 single point with band energies, 2 runs (24 atoms, 32 k-points, bands at 8 k-points, spin-polarised): 68 s to 1.8 min each on 32 vCPUs (AMD EPYC).", "PBEsol+U single point, 2 runs (24 atoms, 6 k-points, spin-polarised): 8 to 11 s each on 4 vCPUs (Intel Xeon).", "PBEsol+U search for the lowest filling of the orbitals (24 atoms, 6 k-points, spin-polarised, light settings): 26 s on 4 vCPUs (Intel Xeon).", "Together these used 96 vCPU-minutes."]}}